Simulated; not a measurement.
{"formula": "ZnBeS2", "space_group": "Cm", "property": "spin–orbit splittings at the band edges", "method": {"name": "r²SCAN with spin–orbit coupling", "program": "dft", "known_error": "In our tests on 11 semiconductors with no atom heavier than tellurium, r²SCAN's split-off energies were typically 5% under the measured ones (in Carrier and Wei, arXiv:cond-mat/0403409), while its gaps are usually too narrow, and its spin splittings have had only one test against measurement (Sakano et al., arXiv:1205.3005)."}, "notes": ["The bands, and so the gap, were made self-consistent with spin–orbit coupling, with no atom moved.", "Coordinates of k are in the reciprocal axes of the conventional cell.", "The remaining notes are on the crystal's structure and ground state.", "The gap in r²SCAN is typically 20 to 30% too narrow, by our tests."], "values": {"r²SCAN_gap_without_the_coupling_eV": 3.83, "r²SCAN_gap_with_the_coupling_eV": 3.82, "valence_top_at": "Γ", "conduction_bottom_at": "near k = (0.76, 0.48, −0.5)", "valence_spin_splitting_meV": 0, "valence_spin_splitting_coefficient_α_eV_Å": "under 0.05", "conduction_spin_splitting_meV": 2}, "structure": {"cell": {"a": 13.436, "b": 3.61, "c": 6.299, "beta": 117.44}, "sites": [["Zn", "2a", 0, 0, 0], ["Zn", "2a", 0.2419, 0, 0.9095], ["Be", "2a", 0.4931, 0, 0.489], ["Be", "2a", 0.7496, 0, 0.4193], ["S", "2a", 0.049, 0, 0.6937], ["S", "2a", 0.3108, 0, 0.3236], ["S", "2a", 0.569, 0, 0.2543], ["S", "2a", 0.8079, 0, 0.7898]], "relaxed_in": "r²SCAN", "starting_structure": "a calculated one from the Alexandria database"}, "ground_state": {"method": "r²SCAN", "program": "dft", "energy_above_hull_meV_per_atom": 42, "magnetic_order": "none"}, "notes_on_the_results": {"notes": ["Without the coupling, neither edge is a threefold level that lies clear of the other bands, so no split-off energy is given.", "Spins at the valence edge: the band's two branches lie within 1 meV of each other. Near Γ they have no splitting that is linear in k, or one with a coefficient under 0.05 eV Å. The fit gives about 0.020, which is too small to be resolved here.", "Spins at the conduction edge: the band's two branches lie 1.6 meV apart. The edge lies 0.139 Å⁻¹ from the zone-boundary point k = (0.5, 0.5, −0.5), where time reversal makes them meet, and 50 meV lower than the band there. That is more than the splitting, so the edge has been moved by something else, and no linear coefficient describes it."]}, "run_times": {"this_property": ["r²SCAN+SOC single point with band energies (8 atoms, 64 k-points, with a search for the band edges over many further k-points): 13 s on 16 vCPUs (AMD EPYC)."]}}